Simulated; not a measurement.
{"formula": "C6H8N2O4S", "space_group": "P2_1/m", "property": "Bader charges", "method": {"name": "r²SCAN+rVV10, with Bader's analysis of the density", "program": "our DFT code", "known_error": "In our tests on over 100 crystals, our DFT code's and VASP's mean charges of an element differed by 0.01 e in the median, and by about 0.3 e at most, in perchlorates, where our DFT code's match a calculation with all the electrons."}, "notes": ["Sites are numbered by element in the order of the structure's list, and are given only where an element's atoms differ by 0.05 e or more.", "A Bader charge is not an oxidation state: in a salt it's usually smaller, and in an alloy it also counts how the atoms share the space.", "Our own script averages the atoms' charges, and gives any maximum of the density on a bond between two like atoms of a non-metal or metalloid to those atoms.", "The remaining notes are on the crystal's structure and ground state.", "In a crystal of molecules, the gap in r²SCAN+rVV10 was typically 35 to 45% narrower than by G₀W₀ in our tests."], "structure": {"cell": {"a": 6.328, "b": 6.234, "c": 10.496, "beta": 90.33}, "sites": [["C", "2e", 0.0088, 0.25, 0.0146], ["C", "2e", 0.4039, 0.25, 0.636], ["C", "2e", 0.4822, 0.25, 0.4996], ["C", "2e", 0.5682, 0.25, 0.7428], ["C", "2e", 0.7792, 0.25, 0.182], ["C", "2e", 0.9628, 0.25, 0.2473], ["H", "2e", 0.2305, 0.25, 0.8757], ["H", "2e", 0.622, 0.25, 0.2219], ["H", "2e", 0.6846, 0.25, 0.9838], ["H", "2e", 0.7541, 0.25, 0.5733], ["H", "2e", 0.9588, 0.25, 0.8237], ["H", "2e", 0.99, 0.25, 0.3484], ["H", "4f", 0.3013, 0.1099, 0.6473], ["O", "2e", 0.3603, 0.25, 0.4093], ["O", "2e", 0.5028, 0.25, 0.8556], ["O", "2e", 0.6885, 0.25, 0.483], ["O", "2e", 0.7615, 0.25, 0.7127], ["N", "2e", 0.0712, 0.25, 0.8954], ["N", "2e", 0.8057, 0.25, 0.0513], ["S", "2e", 0.1766, 0.25, 0.1449]], "relaxed_in": "r²SCAN+rVV10", "starting_structure": "a measured one from the Crystallography Open Database"}, "values": {"mean_charges_e": {"C": 0.77, "H": 0.35, "O": -1.26, "N": -1.36, "S": 0.35}, "charges_of_unlike_sites_e": {"C1": 1.04, "C2": -0.07, "C3": 1.69, "C4": 1.73, "C5": 0.41, "C6": -0.18, "H1": 0.53, "H2": 0.15, "H3": 0.55, "H4": 0.65, "H5": 0.54, "H6": 0.18, "H7": 0.1, "O1": -1.26, "O2": -1.28, "O3": -1.23, "O4": -1.26}, "mean_basin_volumes_Å3": {"C": 7.8, "H": 3.9, "O": 17.1, "N": 14.3, "S": 23.9}}, "ground_state": {"method": "r²SCAN+rVV10", "program": "our DFT code", "energy_above_hull_meV_per_atom": 169, "magnetic_order": "none"}, "notes_on_the_results": {"notes": ["The basins leave out 4% of the cell, where the density is under 0.001 electrons per bohr³.", "The remaining notes are on the crystal's structure and ground state.", "Its volume ends 8% smaller than in the measured structure from which it began. The calculation leaves out thermal and zero-point expansion.", "The crystal's relaxation began in space group P2_1 with 42 atoms in the primitive cell, and ended within 0.03 Å of the higher symmetry of space group P2_1/m."]}, "run_times": {"this_property": ["Our DFT code, r²SCAN+rVV10 single point with Bader charges (42 atoms, 90 k-points): 28 s on 16 vCPUs (AMD EPYC)."]}}